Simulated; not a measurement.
{"formula": "Ba3Cr2O6", "space_group": "R-3c", "property": "band gap", "method": {"name": "HSE06, without phonons or spin–orbit coupling", "program": "dft", "known_error": "In our tests on 44 magnetic insulators of 3d metals, HSE06 missed the measured gap, mostly an edge of absorption, by 0.7 eV on average, and was usually too wide."}, "notes": ["The least direct gap is taken within one spin.", "Excitations within a partly filled d shell can absorb light far below this gap.", "Coordinates of k are in the reciprocal axes of the conventional cell.", "The remaining notes are on the crystal's structure and ground state.", "r²SCAN+U can choose the wrong magnetic order, or give one to a crystal that really has none."], "structure": {"cell": {"a": 10.179, "c": 10.856}, "sites": [["Ba", "18e", 0.3667, 0, 0.25], ["Cr", "6a", 0, 0, 0.25], ["Cr", "6b", 0, 0, 0], ["O", "36f", 0.0297, 0.1625, 0.3798]], "relaxed_in": "r²SCAN+U (U = 1 eV on Cr)", "starting_structure": "a guess, made by putting other elements into another crystal's structure, and relaxing or resizing it with learned potentials"}, "values": {"band_gap_eV": 4.0, "gap_type": "between opposite spins", "valence_top_at": "Γ", "conduction_bottom_at": "zone-boundary point k = (0, 1, 0.5)", "least_direct_gap_eV": 4.05, "least_direct_gap_at": "zone-boundary point k = (0.5, 0.5, 0)", "sizes_of_the_largest_moments_within_atomic_spheres_μB": {"Cr": 2.49}}, "ground_state": {"method": "r²SCAN+U", "program": "dft", "energy_above_hull_meV_per_atom": 0, "band_gap_eV": 2.6, "magnetic_order": "ferrimagnetic"}, "notes_on_the_results": {"notes": ["The valence top is in the spin of the negative moments, and the conduction bottom in the other."]}, "run_times": {"this_property": ["HSE06 single point with band energies (22 atoms, 3×3×3 k-mesh, bands at 5 k-points, spin-polarised): 72 s on 16 vCPUs (AMD EPYC)."]}}